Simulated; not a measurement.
{"material": "amorphous Mg₀.₈Zn₀.₂O₀.₇₃N₀.₁₈ on GaN", "family": "amorphous insulators on GaN and silicon carbide", "design": {"channel": "GaN", "host": "Mg", "guest": "Zn", "share": 0.2, "nitrogen": 0.2}, "what": "one periodic stack of amorphous Mg₀.₈Zn₀.₂O₀.₇₃N₀.₁₈ and GaN(0001), with two interfaces", "formula": "Ga120Mg63Zn16H18N136O64", "method": "Quenched from the melt with the learned potential PET-MAD, and partly relaxed in r²SCAN with the channel's inner planes held. The barriers use this stack's line-up, HSE06 edges for the channel, and dielectric-dependent PBE0 edges for the vibrating glass. The channel is two mirrored halves, whose backs are capped with hydrogen and face each other across a gap.", "check_against_measurements": {"summary": "Barriers for holes were compared with 18 photoemission values from three groups, mostly of simple oxides on GaN. A change of insulator within one group's values was 0.63 eV off, against 1.03 eV for predicting no change, but among the metal oxides alone it was hardly better than predicting no change. Barriers for electrons failed the same check (1.6 eV off, no better than no change), and oxynitrides, the interface's own dipole and the other properties are unchecked.", "properties": {"barrier for holes": {"bar": "missed, with an error in a change of 0.63 eV, where 0.5 was allowed and predicting no change gives 1.03", "least_change_taken_as_resolved": "0.65 eV"}}, "failed": {"barrier for electrons": "an error in a change of 1.63 eV, against a bar of 0.50 and 1.60 for predicting no change"}}, "caveats": ["The hybrid's gaps of these glasses can miss those of real films by about 2 eV either way. Silica's is 9.9 eV against a measured 8.9 (Afanas'ev and Stesmans, 2000), and MgO's barriers on GaN are 2.3 eV for holes and 0.1 for electrons, against a measured 1.2 and 2.8 (Supardan and colleagues, 2019)."], "why_null": "On GaN, this method put the conduction edge about 3 eV too low for MgO, and 1.5 eV too high for an oxide of Al and Ti, so it gives no barrier for electrons for insulators like those.", "caution": "Some of these results are doubtful; see the notes after them.", "against_photoemission": "This very pair wasn't compared. In the check's MgO on GaN, the insulator's conduction edge over the channel's valence edge is 2.91 eV below one group's measured value, and the barrier for holes is 1.12 eV above one group's measured value. Nitrogen moves the valence edge, and this design may miss by another amount.", "quench_ps": 13.8, "barriers_ev": {"electrons": null, "holes": 1.078}, "r2scan_gap_at_one_k_point_ev": 1.172, "largest_force_left_ev_angstrom": 0.053, "structure_from_learned_potential": {"lattice_angstrom": [[9.567, 5.524, 0.0], [-9.567, 5.524, 0.0], [0.0, 0.0, 48.726]], "sites_fractional": [["Ga", 0.9998, 0.5014, 0.5758], ["Ga", 0.1642, 0.8358, 0.5765], ["Ga", 0.9955, 0.9979, 0.5761], ["Ga", 0.1592, 0.3281, 0.5805], ["Ga", 0.3296, 0.6666, 0.5759], ["Ga", 0.33, 0.1669, 0.5765], ["Ga", 0.4924, 0.4973, 0.5772], ["Ga", 0.6619, 0.828, 0.5739], ["Ga", 0.4974, 0.0017, 0.5733], ["Ga", 0.6661, 0.3325, 0.574], ["Ga", 0.8295, 0.6631, 0.5739], ["Ga", 0.8311, 0.1645, 0.5759], ["N", 0.1654, 0.6697, 0.5628], ["N", 0.3291, 0.0013, 0.5623], ["N", 0.1628, 0.1655, 0.5635], ["N", 0.3262, 0.4968, 0.5639], ["N", 0.4959, 0.8317, 0.562], ["N", 0.4964, 0.3331, 0.5631], ["N", 0.6601, 0.6601, 0.562], ["N", 0.8298, 0.9972, 0.5625], ["N", 0.6666, 0.1659, 0.5615], ["N", 0.8334, 0.499, 0.5616], ["N", 0.997, 0.8327, 0.5625], ["N", 0.9981, 0.3325, 0.5633], ["Ga", 0.1666, 0.6672, 0.5228], ["Ga", 0.3322, 0.0004, 0.5224], ["Ga", 0.1663, 0.1673, 0.5234], ["Ga", 0.3318, 0.4988, 0.5236], ["Ga", 0.4991, 0.8326, 0.5222], ["Ga", 0.4991, 0.3334, 0.5228], ["Ga", 0.6653, 0.665, 0.5223], ["Ga", 0.8334, 0.0001, 0.5225], ["Ga", 0.6675, 0.1668, 0.522], ["Ga", 0.834, 0.4998, 0.5221], ["Ga", 0.0002, 0.8338, 0.5226], ["Ga", 0.0007, 0.3333, 0.5233], ["N", 0.0, 0.5, 0.5094], ["N", 0.1667, 0.8333, 0.5094], ["N", 0.0, 0.0, 0.5094], ["N", 0.1667, 0.3333, 0.5094], ["N", 0.3333, 0.6667, 0.5094], ["N", 0.3333, 0.1667, 0.5094], ["N", 0.5, 0.5, 0.5094], ["N", 0.6667, 0.8333, 0.5094], ["N", 0.5, 0.0, 0.5094], ["N", 0.6667, 0.3333, 0.5094], ["N", 0.8333, 0.6667, 0.5094], ["N", 0.8333, 0.1667, 0.5094], ["Ga", 0.0, 0.5, 0.4692], ["Ga", 0.1667, 0.8333, 0.4692], ["Ga", 0.0, 0.0, 0.4692], ["Ga", 0.1667, 0.3333, 0.4692], ["Ga", 0.3333, 0.6667, 0.4692], ["Ga", 0.3333, 0.1667, 0.4692], ["Ga", 0.5, 0.5, 0.4692], ["Ga", 0.6667, 0.8333, 0.4692], ["Ga", 0.5, 0.0, 0.4692], ["Ga", 0.6667, 0.3333, 0.4692], ["Ga", 0.8333, 0.6667, 0.4692], ["Ga", 0.8333, 0.1667, 0.4692], ["N", 0.1667, 0.6667, 0.4561], ["N", 0.3333, 1.0, 0.4561], ["N", 0.1667, 0.1667, 0.4561], ["N", 0.3333, 0.5, 0.4561], ["N", 0.5, 0.8333, 0.4561], ["N", 0.5, 0.3333, 0.4561], ["N", 0.6667, 0.6667, 0.4561], ["N", 0.8333, 1.0, 0.4561], ["N", 0.6667, 0.1667, 0.4561], ["N", 0.8333, 0.5, 0.4561], ["N", 0.0, 0.8333, 0.4561], ["N", 1.0, 0.3333, 0.4561], ["Ga", 0.1667, 0.6667, 0.4159], ["Ga", 0.3333, 1.0, 0.4159], ["Ga", 0.1667, 0.1667, 0.4159], ["Ga", 0.3333, 0.5, 0.4159], ["Ga", 0.5, 0.8333, 0.4159], ["Ga", 0.5, 0.3333, 0.4159], ["Ga", 0.6667, 0.6667, 0.4159], ["Ga", 0.8333, 1.0, 0.4159], ["Ga", 0.6667, 0.1667, 0.4159], ["Ga", 0.8333, 0.5, 0.4159], ["Ga", 0.0, 0.8333, 0.4159], ["Ga", 1.0, 0.3333, 0.4159], ["N", 0.0, 0.5, 0.4028], ["N", 0.1667, 0.8333, 0.4028], ["N", 0.0, 0.0, 0.4028], ["N", 0.1667, 0.3333, 0.4028], ["N", 0.3333, 0.6667, 0.4028], ["N", 0.3333, 0.1667, 0.4028], ["N", 0.5, 0.5, 0.4028], ["N", 0.6667, 0.8333, 0.4028], ["N", 0.5, 0.0, 0.4028], ["N", 0.6667, 0.3333, 0.4028], ["N", 0.8333, 0.6667, 0.4028], ["N", 0.8333, 0.1667, 0.4028], ["Ga", 0.0, 0.5, 0.3626], ["Ga", 0.1667, 0.8333, 0.3626], ["Ga", 0.0, 0.0, 0.3626], ["Ga", 0.1667, 0.3333, 0.3626], ["Ga", 0.3333, 0.6667, 0.3626], ["Ga", 0.3333, 0.1667, 0.3626], ["Ga", 0.5, 0.5, 0.3626], ["Ga", 0.6667, 0.8333, 0.3626], ["Ga", 0.5, 0.0, 0.3626], ["Ga", 0.6667, 0.3333, 0.3626], ["Ga", 0.8333, 0.6667, 0.3626], ["Ga", 0.8333, 0.1667, 0.3626], ["N", 0.1667, 0.6667, 0.3495], ["N", 0.3333, 1.0, 0.3495], ["N", 0.1667, 0.1667, 0.3495], ["N", 0.3333, 0.5, 0.3495], ["N", 0.5, 0.8333, 0.3495], ["N", 0.5, 0.3333, 0.3495], ["N", 0.6667, 0.6667, 0.3495], ["N", 0.8333, 1.0, 0.3495], ["N", 0.6667, 0.1667, 0.3495], ["N", 0.8333, 0.5, 0.3495], ["N", 0.0, 0.8333, 0.3495], ["N", 1.0, 0.3333, 0.3495], ["H", 0.3333, 1.0, 0.3285], ["H", 0.1667, 0.1667, 0.3285], ["H", 0.3333, 0.5, 0.3285], ["H", 0.5, 0.8333, 0.3285], ["H", 0.6667, 0.6667, 0.3285], ["H", 0.6667, 0.1667, 0.3285], ["H", 0.8333, 0.5, 0.3285], ["H", 0.0, 0.8333, 0.3285], ["H", 1.0, 0.3333, 0.3285], ["Ga", 0.0029, 0.507, 0.9998], ["Ga", 0.1712, 0.8416, 0.9979], ["Ga", 0.001, 0.0034, 0.0083], ["Ga", 0.1659, 0.3412, 0.9962], ["Ga", 0.3338, 0.671, 0.9989], ["Ga", 0.3409, 0.1701, 0.9982], ["Ga", 0.4936, 0.4973, 0.9989], ["Ga", 0.6658, 0.8299, 0.9976], ["Ga", 0.504, 0.0015, 0.9994], ["Ga", 0.6705, 0.3366, 0.0007], ["Ga", 0.8315, 0.6665, 0.0018], ["Ga", 0.8345, 0.1699, 0.0001], ["N", 0.1687, 0.6736, 0.0127], ["N", 0.3381, 0.0039, 0.013], ["N", 0.1702, 0.1725, 0.0123], ["N", 0.3316, 0.5032, 0.0126], ["N", 0.5022, 0.8346, 0.0127], ["N", 0.502, 0.3359, 0.0129], ["N", 0.6622, 0.6634, 0.0131], ["N", 0.8317, 0.0009, 0.0133], ["N", 0.6683, 0.1681, 0.0134], ["N", 0.8359, 0.5022, 0.0141], ["N", 0.0008, 0.8351, 0.014], ["N", 0.0002, 0.3371, 0.0127], ["Ga", 0.1674, 0.6677, 0.0527], ["Ga", 0.3341, 0.0005, 0.0527], ["Ga", 0.1702, 0.1705, 0.0533], ["Ga", 0.3333, 0.5008, 0.0525], ["Ga", 0.4999, 0.8332, 0.0526], ["Ga", 0.5004, 0.3341, 0.0529], ["Ga", 0.6651, 0.666, 0.0529], ["Ga", 0.8304, 0.9996, 0.0539], ["Ga", 0.6664, 0.1665, 0.0532], ["Ga", 0.8339, 0.4996, 0.0536], ["Ga", 0.0007, 0.8316, 0.0542], ["Ga", 0.0008, 0.3341, 0.0526], ["N", 0.0, 0.5, 0.0664], ["N", 0.1667, 0.8333, 0.0664], ["N", 0.0, 0.0, 0.0664], ["N", 0.1667, 0.3333, 0.0664], ["N", 0.3333, 0.6667, 0.0664], ["N", 0.3333, 0.1667, 0.0664], ["N", 0.5, 0.5, 0.0664], ["N", 0.6667, 0.8333, 0.0664], ["N", 0.5, 0.0, 0.0664], ["N", 0.6667, 0.3333, 0.0664], ["N", 0.8333, 0.6667, 0.0664], ["N", 0.8333, 0.1667, 0.0664], ["Ga", 0.0, 0.5, 0.1066], ["Ga", 0.1667, 0.8333, 0.1066], ["Ga", 0.0, 0.0, 0.1066], ["Ga", 0.1667, 0.3333, 0.1066], ["Ga", 0.3333, 0.6667, 0.1066], ["Ga", 0.3333, 0.1667, 0.1066], ["Ga", 0.5, 0.5, 0.1066], ["Ga", 0.6667, 0.8333, 0.1066], ["Ga", 0.5, 0.0, 0.1066], ["Ga", 0.6667, 0.3333, 0.1066], ["Ga", 0.8333, 0.6667, 0.1066], ["Ga", 0.8333, 0.1667, 0.1066], ["N", 0.1667, 0.6667, 0.1197], ["N", 0.3333, 1.0, 0.1197], ["N", 0.1667, 0.1667, 0.1197], ["N", 0.3333, 0.5, 0.1197], ["N", 0.5, 0.8333, 0.1197], ["N", 0.5, 0.3333, 0.1197], ["N", 0.6667, 0.6667, 0.1197], ["N", 0.8333, 1.0, 0.1197], ["N", 0.6667, 0.1667, 0.1197], ["N", 0.8333, 0.5, 0.1197], ["N", 0.0, 0.8333, 0.1197], ["N", 1.0, 0.3333, 0.1197], ["Ga", 0.1667, 0.6667, 0.1599], ["Ga", 0.3333, 1.0, 0.1599], ["Ga", 0.1667, 0.1667, 0.1599], ["Ga", 0.3333, 0.5, 0.1599], ["Ga", 0.5, 0.8333, 0.1599], ["Ga", 0.5, 0.3333, 0.1599], ["Ga", 0.6667, 0.6667, 0.1599], ["Ga", 0.8333, 1.0, 0.1599], ["Ga", 0.6667, 0.1667, 0.1599], ["Ga", 0.8333, 0.5, 0.1599], ["Ga", 0.0, 0.8333, 0.1599], ["Ga", 1.0, 0.3333, 0.1599], ["N", 0.0, 0.5, 0.173], ["N", 0.1667, 0.8333, 0.173], ["N", 0.0, 0.0, 0.173], ["N", 0.1667, 0.3333, 0.173], ["N", 0.3333, 0.6667, 0.173], ["N", 0.3333, 0.1667, 0.173], ["N", 0.5, 0.5, 0.173], ["N", 0.6667, 0.8333, 0.173], ["N", 0.5, 0.0, 0.173], ["N", 0.6667, 0.3333, 0.173], ["N", 0.8333, 0.6667, 0.173], ["N", 0.8333, 0.1667, 0.173], ["Ga", 0.0, 0.5, 0.2132], ["Ga", 0.1667, 0.8333, 0.2132], ["Ga", 0.0, 0.0, 0.2132], ["Ga", 0.1667, 0.3333, 0.2132], ["Ga", 0.3333, 0.6667, 0.2132], ["Ga", 0.3333, 0.1667, 0.2132], ["Ga", 0.5, 0.5, 0.2132], ["Ga", 0.6667, 0.8333, 0.2132], ["Ga", 0.5, 0.0, 0.2132], ["Ga", 0.6667, 0.3333, 0.2132], ["Ga", 0.8333, 0.6667, 0.2132], ["Ga", 0.8333, 0.1667, 0.2132], ["N", 0.1667, 0.6667, 0.2263], ["N", 0.3333, 1.0, 0.2263], ["N", 0.1667, 0.1667, 0.2263], ["N", 0.3333, 0.5, 0.2263], ["N", 0.5, 0.8333, 0.2263], ["N", 0.5, 0.3333, 0.2263], ["N", 0.6667, 0.6667, 0.2263], ["N", 0.8333, 1.0, 0.2263], ["N", 0.6667, 0.1667, 0.2263], ["N", 0.8333, 0.5, 0.2263], ["N", 0.0, 0.8333, 0.2263], ["N", 1.0, 0.3333, 0.2263], ["H", 0.3333, 1.0, 0.2473], ["H", 0.1667, 0.1667, 0.2473], ["H", 0.3333, 0.5, 0.2473], ["H", 0.5, 0.8333, 0.2473], ["H", 0.6667, 0.6667, 0.2473], ["H", 0.6667, 0.1667, 0.2473], ["H", 0.8333, 0.5, 0.2473], ["H", 0.0, 0.8333, 0.2473], ["H", 1.0, 0.3333, 0.2473], ["Mg", 0.362, 0.1878, 0.8901], ["O", 0.0002, 0.1764, 0.889], ["O", 0.67, 0.5244, 0.9207], ["O", 0.1464, 0.7415, 0.712], ["Mg", 0.3029, 0.7243, 0.6929], ["O", 0.3299, 0.1678, 0.6154], ["Zn", 0.5134, 0.332, 0.6309], ["O", 0.0922, 0.7382, 0.7689], ["Mg", 0.1424, 0.8459, 0.6788], ["Mg", 0.3484, 0.0124, 0.6321], ["O", 0.6952, 0.0087, 0.9106], ["O", 0.5218, 0.0065, 0.9612], ["Zn", 0.6716, 0.8322, 0.8954], ["Zn", 0.2015, 0.4196, 0.6925], ["O", 0.1795, 0.0018, 0.8796], ["Mg", 0.0417, 0.2097, 0.8135], ["Mg", 0.6963, 0.3414, 0.8885], ["Mg", 0.1721, 0.8211, 0.89], ["Mg", 0.5112, 0.0115, 0.6772], ["Mg", 0.2986, 0.2827, 0.752], ["O", 0.6457, 0.8074, 0.6115], ["Mg", 0.0099, 0.5095, 0.8967], ["Mg", 0.7875, 0.8697, 0.7405], ["O", 0.8243, 0.6558, 0.6115], ["O", 0.3369, 0.3431, 0.9046], ["Mg", 0.5361, 0.3381, 0.9408], ["Mg", 0.665, 0.162, 0.6306], ["N", 0.5224, 0.1809, 0.9104], ["Mg", 0.3045, 0.5006, 0.6313], ["O", 0.1926, 0.7051, 0.8565], ["O", 0.659, 0.4899, 0.8704], ["Mg", 0.6715, 0.3273, 0.6772], ["O", 0.5406, 0.5117, 0.8119], ["O", 0.3475, 0.8532, 0.9106], ["Mg", 0.9802, 0.3357, 0.6316], ["Mg", 0.1649, 0.4436, 0.7603], ["Mg", 0.8293, 0.4963, 0.6305], ["O", 0.3314, 0.6769, 0.6147], ["Mg", 0.8247, 0.0022, 0.9442], ["Mg", 0.2901, 0.3026, 0.9444], ["O", 0.809, 0.5433, 0.7667], ["O", 0.4824, 0.4953, 0.6162], ["Zn", 0.9973, 0.6044, 0.8413], ["Mg", 0.8297, 0.3038, 0.8338], ["Mg", 0.3577, 0.8402, 0.8342], ["Mg", 0.3731, 0.0114, 0.9407], ["O", 0.0053, 0.519, 0.9615], ["O", 0.4999, 0.8553, 0.7029], ["O", 0.848, 0.3378, 0.9164], ["N", 0.2626, 0.0751, 0.7502], ["N", 0.123, 0.2486, 0.7733], ["O", 0.4184, 0.9339, 0.7585], ["Mg", 0.1787, 0.3492, 0.8839], ["O", 0.6901, 0.3496, 0.8141], ["Zn", 0.7929, 0.2895, 0.7274], ["Mg", 0.5351, 0.1995, 0.8368], ["Mg", 0.8146, 0.6446, 0.8922], ["Mg", 0.6647, 0.651, 0.6304], ["N", 0.6709, 0.8251, 0.9594], ["O", 0.7054, 0.8394, 0.8274], ["N", 0.7916, 0.811, 0.6604], ["Mg", 0.9879, 0.3438, 0.9468], ["O", 0.8919, 0.8732, 0.7737], ["Mg", 0.8836, 0.8557, 0.8398], ["O", 0.9841, 0.9729, 0.9348], ["Mg", 0.5074, 0.8357, 0.9431], ["Zn", 0.4817, 0.5531, 0.7353], ["O", 0.3158, 0.8662, 0.6626], ["O", 0.1908, 0.5201, 0.9039], ["Mg", 0.1541, 0.1475, 0.6312], ["O", 0.6646, 0.4861, 0.6572], ["N", 0.3477, 0.6944, 0.806], ["O", 0.5025, 0.8751, 0.8612], ["Zn", 0.7013, 0.5236, 0.8332], ["N", 0.9333, 0.0365, 0.7183], ["Mg", 0.6645, 0.0852, 0.7826], ["O", 0.4971, 0.0053, 0.6108], ["Mg", 0.147, 0.1051, 0.7099], ["Mg", 0.5007, 0.209, 0.7385], ["O", 0.006, 0.5131, 0.6138], ["Mg", 0.0102, 0.0079, 0.8948], ["O", 0.1255, 0.0156, 0.673], ["Zn", 0.3459, 0.0358, 0.7824], ["O", 0.8932, 0.6902, 0.8266], ["O", 0.374, 0.0193, 0.8199], ["O", 0.5191, 0.1697, 0.6561], ["N", 0.345, 0.1719, 0.9589], ["N", 0.1638, 0.3573, 0.9582], ["Mg", 0.0823, 0.0427, 0.7766], ["Mg", 0.5738, 0.9893, 0.7316], ["Zn", 0.7998, 0.9551, 0.7951], ["Zn", 0.3737, 0.3929, 0.837], ["Zn", 0.1725, 0.6642, 0.7924], ["N", 0.8151, 0.1323, 0.8109], ["Mg", 0.5273, 0.0135, 0.8915], ["Zn", 0.6539, 0.6515, 0.9483], ["Mg", 0.8355, 0.5058, 0.9435], ["Mg", 0.3594, 0.6952, 0.8856], ["Mg", 0.7988, 0.6441, 0.6795], ["O", 0.8264, 0.1552, 0.6142], ["Mg", 0.5109, 0.5158, 0.8919], ["O", 0.1639, 0.8469, 0.6148], ["O", 0.8294, 0.6578, 0.9644], ["O", 0.8353, 0.1668, 0.9617], ["Mg", 0.3146, 0.537, 0.938], ["O", 0.343, 0.5982, 0.7446], ["O", 0.9862, 0.9877, 0.6147], ["Mg", 0.6821, 0.9975, 0.8423], ["O", 0.017, 0.4869, 0.8092], ["O", 0.6542, 0.921, 0.7612], ["Mg", 0.6092, 0.4246, 0.784], ["O", 0.0541, 0.0242, 0.8197], ["O", 0.6373, 0.9712, 0.655], ["Zn", 0.1566, 0.0349, 0.9533], ["N", 0.1677, 0.8638, 0.9596], ["N", 0.9956, 0.6749, 0.9107], ["Mg", 0.2214, 0.0594, 0.8404], ["O", 0.6762, 0.6903, 0.7195], ["Zn", 0.8022, 0.9695, 0.6312], ["Zn", 0.9203, 0.9548, 0.6835], ["O", 0.6736, 0.3308, 0.6114], ["O", 0.8352, 0.8335, 0.8804], ["O", 0.4724, 0.4778, 0.9599], ["Mg", 0.228, 0.8719, 0.7423], ["Mg", 0.9765, 0.7906, 0.9418], ["Mg", 0.4404, 0.7669, 0.7682], ["O", 0.2287, 0.3051, 0.7147], ["O", 0.3896, 0.2367, 0.8498], ["O", 0.4037, 0.5664, 0.8584], ["O", 0.8453, 0.3552, 0.6585], ["O", 0.4996, 0.6812, 0.9105], ["Mg", 0.6454, 0.8397, 0.6826], ["O", 0.8997, 0.4374, 0.8637], ["Mg", 0.987, 0.5189, 0.6799], ["O", 0.6834, 0.3386, 0.9628], ["Mg", 0.7064, 0.5359, 0.7331], ["Mg", 0.8513, 0.3936, 0.7805], ["O", 0.8299, 0.5153, 0.7067], ["O", 0.9889, 0.682, 0.6597], ["O", 0.6794, 0.1679, 0.8613], ["Mg", 0.9892, 0.593, 0.737], ["N", 0.1481, 0.3187, 0.6192], ["N", 0.1923, 0.5429, 0.6692], ["Mg", 0.9195, 0.7196, 0.7862], ["Mg", 0.8349, 0.187, 0.892], ["Mg", 0.5177, 0.6744, 0.8259], ["N", 0.5102, 0.3974, 0.7465], ["O", 0.1712, 0.343, 0.8406], ["Mg", 0.166, 0.6936, 0.9435], ["Mg", 0.5035, 0.8483, 0.626], ["N", 0.9722, 0.392, 0.7433], ["O", 0.6126, 0.1664, 0.7094], ["Mg", 0.2157, 0.5359, 0.8349], ["O", 0.3306, 0.689, 0.9604], ["Mg", 0.6766, 0.1784, 0.9427], ["Mg", 0.169, 0.6829, 0.6334], ["O", 0.6611, 0.2312, 0.7624], ["Zn", 0.9923, 0.2025, 0.7407], ["Mg", 0.9754, 0.816, 0.6308]]}, "structure_after_r2scan": {"lattice_angstrom": [[9.567, 5.524, 0.0], [-9.567, 5.524, 0.0], [0.0, 0.0, 48.726]], "sites_fractional": [["Ga", 0.0007, 0.5001, 0.5757], ["Ga", 0.1652, 0.8349, 0.5764], ["Ga", 0.9961, 0.9965, 0.5761], ["Ga", 0.1598, 0.3263, 0.5804], ["Ga", 0.3305, 0.6656, 0.5758], ["Ga", 0.3313, 0.1659, 0.5765], ["Ga", 0.4936, 0.4964, 0.5772], ["Ga", 0.663, 0.8266, 0.5738], ["Ga", 0.4983, 0.0002, 0.5734], ["Ga", 0.6671, 0.3313, 0.5739], ["Ga", 0.8306, 0.6619, 0.5739], ["Ga", 0.8314, 0.1624, 0.5758], ["N", 0.1663, 0.6688, 0.5629], ["N", 0.3303, 0.0004, 0.5624], ["N", 0.1638, 0.1641, 0.5637], ["N", 0.3274, 0.4959, 0.5641], ["N", 0.4971, 0.8307, 0.5621], ["N", 0.4975, 0.3323, 0.5633], ["N", 0.6613, 0.659, 0.5621], ["N", 0.8306, 0.9959, 0.5625], ["N", 0.6672, 0.1646, 0.5616], ["N", 0.8343, 0.4979, 0.5617], ["N", 0.998, 0.8316, 0.5626], ["N", 0.9984, 0.3309, 0.5634], ["Ga", 0.1667, 0.6672, 0.5228], ["Ga", 0.3323, 0.0003, 0.5225], ["Ga", 0.1664, 0.1672, 0.5234], ["Ga", 0.3319, 0.4987, 0.5235], ["Ga", 0.4992, 0.8326, 0.5222], ["Ga", 0.4992, 0.3334, 0.5229], ["Ga", 0.6654, 0.6649, 0.5223], ["Ga", 0.8335, 1.0, 0.5225], ["Ga", 0.6675, 0.1666, 0.522], ["Ga", 0.8341, 0.4998, 0.5221], ["Ga", 0.0003, 0.8337, 0.5226], ["Ga", 0.0006, 0.3331, 0.5233], ["N", 0.0, 0.5, 0.5094], ["N", 0.1667, 0.8333, 0.5094], ["N", 0.0, 0.0, 0.5094], ["N", 0.1667, 0.3333, 0.5094], ["N", 0.3333, 0.6667, 0.5094], ["N", 0.3333, 0.1667, 0.5094], ["N", 0.5, 0.5, 0.5094], ["N", 0.6667, 0.8333, 0.5094], ["N", 0.5, 0.0, 0.5094], ["N", 0.6667, 0.3333, 0.5094], ["N", 0.8333, 0.6667, 0.5094], ["N", 0.8333, 0.1667, 0.5094], ["Ga", 0.0, 0.5, 0.4692], ["Ga", 0.1667, 0.8333, 0.4692], ["Ga", 0.0, 0.0, 0.4692], ["Ga", 0.1667, 0.3333, 0.4692], ["Ga", 0.3333, 0.6667, 0.4692], ["Ga", 0.3333, 0.1667, 0.4692], ["Ga", 0.5, 0.5, 0.4692], ["Ga", 0.6667, 0.8333, 0.4692], ["Ga", 0.5, 0.0, 0.4692], ["Ga", 0.6667, 0.3333, 0.4692], ["Ga", 0.8333, 0.6667, 0.4692], ["Ga", 0.8333, 0.1667, 0.4692], ["N", 0.1667, 0.6667, 0.4561], ["N", 0.3333, 1.0, 0.4561], ["N", 0.1667, 0.1667, 0.4561], ["N", 0.3333, 0.5, 0.4561], ["N", 0.5, 0.8333, 0.4561], ["N", 0.5, 0.3333, 0.4561], ["N", 0.6667, 0.6667, 0.4561], ["N", 0.8333, 1.0, 0.4561], ["N", 0.6667, 0.1667, 0.4561], ["N", 0.8333, 0.5, 0.4561], ["N", 0.0, 0.8333, 0.4561], ["N", 1.0, 0.3333, 0.4561], ["Ga", 0.1667, 0.6667, 0.4159], ["Ga", 0.3333, 1.0, 0.4159], ["Ga", 0.1667, 0.1667, 0.4159], ["Ga", 0.3333, 0.5, 0.4159], ["Ga", 0.5, 0.8333, 0.4159], ["Ga", 0.5, 0.3333, 0.4159], ["Ga", 0.6667, 0.6667, 0.4159], ["Ga", 0.8333, 1.0, 0.4159], ["Ga", 0.6667, 0.1667, 0.4159], ["Ga", 0.8333, 0.5, 0.4159], ["Ga", 0.0, 0.8333, 0.4159], ["Ga", 1.0, 0.3333, 0.4159], ["N", 0.0, 0.5, 0.4028], ["N", 0.1667, 0.8333, 0.4028], ["N", 0.0, 0.0, 0.4028], ["N", 0.1667, 0.3333, 0.4028], ["N", 0.3333, 0.6667, 0.4028], ["N", 0.3333, 0.1667, 0.4028], ["N", 0.5, 0.5, 0.4028], ["N", 0.6667, 0.8333, 0.4028], ["N", 0.5, 0.0, 0.4028], ["N", 0.6667, 0.3333, 0.4028], ["N", 0.8333, 0.6667, 0.4028], ["N", 0.8333, 0.1667, 0.4028], ["Ga", 0.0, 0.5, 0.3626], ["Ga", 0.1667, 0.8333, 0.3626], ["Ga", 0.0, 0.0, 0.3626], ["Ga", 0.1667, 0.3333, 0.3626], ["Ga", 0.3333, 0.6667, 0.3626], ["Ga", 0.3333, 0.1667, 0.3626], ["Ga", 0.5, 0.5, 0.3626], ["Ga", 0.6667, 0.8333, 0.3626], ["Ga", 0.5, 0.0, 0.3626], ["Ga", 0.6667, 0.3333, 0.3626], ["Ga", 0.8333, 0.6667, 0.3626], ["Ga", 0.8333, 0.1667, 0.3626], ["N", 0.1667, 0.6667, 0.3495], ["N", 0.3333, 1.0, 0.3495], ["N", 0.1667, 0.1667, 0.3495], ["N", 0.3333, 0.5, 0.3495], ["N", 0.5, 0.8333, 0.3495], ["N", 0.5, 0.3333, 0.3495], ["N", 0.6667, 0.6667, 0.3495], ["N", 0.8333, 1.0, 0.3495], ["N", 0.6667, 0.1667, 0.3495], ["N", 0.8333, 0.5, 0.3495], ["N", 0.0, 0.8333, 0.3495], ["N", 1.0, 0.3333, 0.3495], ["H", 0.3333, 1.0, 0.3285], ["H", 0.1667, 0.1667, 0.3285], ["H", 0.3333, 0.5, 0.3285], ["H", 0.5, 0.8333, 0.3285], ["H", 0.6667, 0.6667, 0.3285], ["H", 0.6667, 0.1667, 0.3285], ["H", 0.8333, 0.5, 0.3285], ["H", 0.0, 0.8333, 0.3285], ["H", 1.0, 0.3333, 0.3285], ["Ga", 0.0044, 0.5071, 0.0002], ["Ga", 0.173, 0.8418, 0.9982], ["Ga", 0.0026, 0.0032, 0.0082], ["Ga", 0.1679, 0.3413, 0.9962], ["Ga", 0.3352, 0.6708, 0.9991], ["Ga", 0.3432, 0.1702, 0.9983], ["Ga", 0.4954, 0.4974, 0.999], ["Ga", 0.6671, 0.8294, 0.9977], ["Ga", 0.5055, 0.0015, 0.9996], ["Ga", 0.6721, 0.3366, 0.0008], ["Ga", 0.8334, 0.6665, 0.0018], ["Ga", 0.8356, 0.1697, 0.0005], ["N", 0.1705, 0.6736, 0.0128], ["N", 0.3399, 0.0041, 0.0131], ["N", 0.1723, 0.1725, 0.0122], ["N", 0.3337, 0.5035, 0.0126], ["N", 0.5036, 0.8347, 0.0127], ["N", 0.5041, 0.3364, 0.013], ["N", 0.6641, 0.6634, 0.0131], ["N", 0.8332, 0.0009, 0.0133], ["N", 0.6696, 0.1683, 0.0134], ["N", 0.8373, 0.5021, 0.0141], ["N", 0.0023, 0.835, 0.0139], ["N", 0.0018, 0.3371, 0.0128], ["Ga", 0.1677, 0.6678, 0.0528], ["Ga", 0.3345, 0.0006, 0.0528], ["Ga", 0.1704, 0.1707, 0.0533], ["Ga", 0.3335, 0.5009, 0.0525], ["Ga", 0.5, 0.8332, 0.0526], ["Ga", 0.5006, 0.3342, 0.0529], ["Ga", 0.6652, 0.6658, 0.0529], ["Ga", 0.8306, 0.9997, 0.0539], ["Ga", 0.6663, 0.1666, 0.0532], ["Ga", 0.8339, 0.4996, 0.0536], ["Ga", 0.0007, 0.8315, 0.0542], ["Ga", 0.001, 0.3343, 0.0527], ["N", 0.0, 0.5, 0.0664], ["N", 0.1667, 0.8333, 0.0664], ["N", 0.0, 0.0, 0.0664], ["N", 0.1667, 0.3333, 0.0664], ["N", 0.3333, 0.6667, 0.0664], ["N", 0.3333, 0.1667, 0.0664], ["N", 0.5, 0.5, 0.0664], ["N", 0.6667, 0.8333, 0.0664], ["N", 0.5, 0.0, 0.0664], ["N", 0.6667, 0.3333, 0.0664], ["N", 0.8333, 0.6667, 0.0664], ["N", 0.8333, 0.1667, 0.0664], ["Ga", 0.0, 0.5, 0.1066], ["Ga", 0.1667, 0.8333, 0.1066], ["Ga", 0.0, 0.0, 0.1066], ["Ga", 0.1667, 0.3333, 0.1066], ["Ga", 0.3333, 0.6667, 0.1066], ["Ga", 0.3333, 0.1667, 0.1066], ["Ga", 0.5, 0.5, 0.1066], ["Ga", 0.6667, 0.8333, 0.1066], ["Ga", 0.5, 0.0, 0.1066], ["Ga", 0.6667, 0.3333, 0.1066], ["Ga", 0.8333, 0.6667, 0.1066], ["Ga", 0.8333, 0.1667, 0.1066], ["N", 0.1667, 0.6667, 0.1197], ["N", 0.3333, 1.0, 0.1197], ["N", 0.1667, 0.1667, 0.1197], ["N", 0.3333, 0.5, 0.1197], ["N", 0.5, 0.8333, 0.1197], ["N", 0.5, 0.3333, 0.1197], ["N", 0.6667, 0.6667, 0.1197], ["N", 0.8333, 1.0, 0.1197], ["N", 0.6667, 0.1667, 0.1197], ["N", 0.8333, 0.5, 0.1197], ["N", 0.0, 0.8333, 0.1197], ["N", 1.0, 0.3333, 0.1197], ["Ga", 0.1667, 0.6667, 0.1599], ["Ga", 0.3333, 1.0, 0.1599], ["Ga", 0.1667, 0.1667, 0.1599], ["Ga", 0.3333, 0.5, 0.1599], ["Ga", 0.5, 0.8333, 0.1599], ["Ga", 0.5, 0.3333, 0.1599], ["Ga", 0.6667, 0.6667, 0.1599], ["Ga", 0.8333, 1.0, 0.1599], ["Ga", 0.6667, 0.1667, 0.1599], ["Ga", 0.8333, 0.5, 0.1599], ["Ga", 0.0, 0.8333, 0.1599], ["Ga", 1.0, 0.3333, 0.1599], ["N", 0.0, 0.5, 0.173], ["N", 0.1667, 0.8333, 0.173], ["N", 0.0, 0.0, 0.173], ["N", 0.1667, 0.3333, 0.173], ["N", 0.3333, 0.6667, 0.173], ["N", 0.3333, 0.1667, 0.173], ["N", 0.5, 0.5, 0.173], ["N", 0.6667, 0.8333, 0.173], ["N", 0.5, 0.0, 0.173], ["N", 0.6667, 0.3333, 0.173], ["N", 0.8333, 0.6667, 0.173], ["N", 0.8333, 0.1667, 0.173], ["Ga", 0.0, 0.5, 0.2132], ["Ga", 0.1667, 0.8333, 0.2132], ["Ga", 0.0, 0.0, 0.2132], ["Ga", 0.1667, 0.3333, 0.2132], ["Ga", 0.3333, 0.6667, 0.2132], ["Ga", 0.3333, 0.1667, 0.2132], ["Ga", 0.5, 0.5, 0.2132], ["Ga", 0.6667, 0.8333, 0.2132], ["Ga", 0.5, 0.0, 0.2132], ["Ga", 0.6667, 0.3333, 0.2132], ["Ga", 0.8333, 0.6667, 0.2132], ["Ga", 0.8333, 0.1667, 0.2132], ["N", 0.1667, 0.6667, 0.2263], ["N", 0.3333, 1.0, 0.2263], ["N", 0.1667, 0.1667, 0.2263], ["N", 0.3333, 0.5, 0.2263], ["N", 0.5, 0.8333, 0.2263], ["N", 0.5, 0.3333, 0.2263], ["N", 0.6667, 0.6667, 0.2263], ["N", 0.8333, 1.0, 0.2263], ["N", 0.6667, 0.1667, 0.2263], ["N", 0.8333, 0.5, 0.2263], ["N", 0.0, 0.8333, 0.2263], ["N", 1.0, 0.3333, 0.2263], ["H", 0.3333, 1.0, 0.2473], ["H", 0.1667, 0.1667, 0.2473], ["H", 0.3333, 0.5, 0.2473], ["H", 0.5, 0.8333, 0.2473], ["H", 0.6667, 0.6667, 0.2473], ["H", 0.6667, 0.1667, 0.2473], ["H", 0.8333, 0.5, 0.2473], ["H", 0.0, 0.8333, 0.2473], ["H", 1.0, 0.3333, 0.2473], ["Mg", 0.3686, 0.1878, 0.8902], ["O", 0.0052, 0.1748, 0.8877], ["O", 0.675, 0.5246, 0.9208], ["O", 0.1495, 0.7418, 0.7121], ["Mg", 0.3058, 0.7242, 0.6929], ["O", 0.3325, 0.1662, 0.6155], ["Zn", 0.5154, 0.3304, 0.6309], ["O", 0.0974, 0.7373, 0.7692], ["Mg", 0.1447, 0.8433, 0.6785], ["Mg", 0.3504, 0.0102, 0.6321], ["O", 0.7019, 0.009, 0.9108], ["O", 0.5247, 0.0063, 0.9614], ["Zn", 0.6802, 0.8309, 0.8972], ["Zn", 0.2102, 0.4199, 0.6922], ["O", 0.1862, 0.001, 0.8798], ["Mg", 0.051, 0.2094, 0.8139], ["Mg", 0.7025, 0.3406, 0.8885], ["Mg", 0.1788, 0.8196, 0.89], ["Mg", 0.5145, 0.0084, 0.6773], ["Mg", 0.3047, 0.2845, 0.7516], ["O", 0.6488, 0.8057, 0.6116], ["Mg", 0.0161, 0.5087, 0.8967], ["Mg", 0.7934, 0.8723, 0.741], ["O", 0.8267, 0.6537, 0.6116], ["O", 0.343, 0.3425, 0.9046], ["Mg", 0.5406, 0.3382, 0.9407], ["Mg", 0.6659, 0.1593, 0.6304], ["N", 0.5286, 0.1811, 0.9105], ["Mg", 0.3065, 0.4988, 0.631], ["O", 0.2004, 0.7062, 0.8565], ["O", 0.6666, 0.4897, 0.8705], ["Mg", 0.6742, 0.3239, 0.6771], ["O", 0.5495, 0.5128, 0.812], ["O", 0.3543, 0.8529, 0.9108], ["Mg", 0.9798, 0.3311, 0.631], ["Mg", 0.168, 0.4427, 0.7621], ["Mg", 0.8312, 0.4934, 0.6303], ["O", 0.3329, 0.6753, 0.6147], ["Mg", 0.8274, 0.002, 0.9448], ["Mg", 0.2948, 0.3036, 0.9444], ["O", 0.8152, 0.5437, 0.7666], ["O", 0.4847, 0.494, 0.6165], ["Zn", 0.0055, 0.6037, 0.841], ["Mg", 0.8384, 0.304, 0.834], ["Mg", 0.3655, 0.8417, 0.8342], ["Mg", 0.3768, 0.012, 0.9407], ["O", 0.0079, 0.519, 0.9619], ["O", 0.5026, 0.8534, 0.7035], ["O", 0.8537, 0.3374, 0.9165], ["N", 0.2719, 0.0767, 0.7502], ["N", 0.1294, 0.2476, 0.7733], ["O", 0.4182, 0.9267, 0.7585], ["Mg", 0.1848, 0.348, 0.8838], ["O", 0.6987, 0.3498, 0.8139], ["Zn", 0.7967, 0.2884, 0.7277], ["Mg", 0.5439, 0.2004, 0.8367], ["Mg", 0.8211, 0.6441, 0.8924], ["Mg", 0.6674, 0.6496, 0.6304], ["N", 0.6731, 0.8246, 0.9596], ["O", 0.7144, 0.8404, 0.8279], ["N", 0.7954, 0.8074, 0.6608], ["Mg", 0.9901, 0.3437, 0.9476], ["O", 0.8992, 0.8734, 0.7737], ["Mg", 0.8917, 0.8551, 0.8404], ["O", 0.9875, 0.9736, 0.935], ["Mg", 0.5089, 0.8349, 0.9432], ["Zn", 0.4867, 0.5529, 0.7356], ["O", 0.3187, 0.8648, 0.6629], ["O", 0.1977, 0.5196, 0.9031], ["Mg", 0.1559, 0.1452, 0.6309], ["O", 0.6681, 0.4829, 0.6573], ["N", 0.3562, 0.6943, 0.8066], ["O", 0.5089, 0.8773, 0.8612], ["Zn", 0.7098, 0.5237, 0.8334], ["N", 0.944, 0.0362, 0.7186], ["Mg", 0.6779, 0.0872, 0.783], ["O", 0.4984, 0.0019, 0.6109], ["Mg", 0.155, 0.1057, 0.7091], ["Mg", 0.5072, 0.2113, 0.7387], ["O", 0.0074, 0.5102, 0.6138], ["Mg", 0.0172, 0.0088, 0.8951], ["O", 0.1298, 0.0135, 0.6725], ["Zn", 0.3549, 0.0352, 0.7822], ["O", 0.9013, 0.6903, 0.8267], ["O", 0.3813, 0.0199, 0.8199], ["O", 0.5218, 0.1664, 0.6563], ["N", 0.3504, 0.1731, 0.959], ["N", 0.1675, 0.3583, 0.9582], ["Mg", 0.0899, 0.043, 0.7763], ["Mg", 0.5749, 0.9884, 0.7323], ["Zn", 0.8108, 0.9562, 0.7958], ["Zn", 0.3838, 0.395, 0.8373], ["Zn", 0.1821, 0.6676, 0.7927], ["N", 0.8241, 0.1323, 0.8118], ["Mg", 0.5334, 0.0133, 0.8917], ["Zn", 0.6571, 0.651, 0.9485], ["Mg", 0.839, 0.5057, 0.9437], ["Mg", 0.3677, 0.6962, 0.8853], ["Mg", 0.8057, 0.6417, 0.679], ["O", 0.8262, 0.1512, 0.6142], ["Mg", 0.5173, 0.517, 0.8919], ["O", 0.1657, 0.8452, 0.6148], ["O", 0.8336, 0.6583, 0.9645], ["O", 0.8376, 0.1666, 0.9621], ["Mg", 0.319, 0.5383, 0.9379], ["O", 0.3467, 0.5935, 0.746], ["O", 0.9874, 0.9855, 0.6147], ["Mg", 0.6908, 0.9973, 0.8431], ["O", 0.026, 0.487, 0.809], ["O", 0.6606, 0.923, 0.7615], ["Mg", 0.6157, 0.4266, 0.7841], ["O", 0.0618, 0.0229, 0.8199], ["O", 0.6389, 0.965, 0.6555], ["Zn", 0.1596, 0.0359, 0.9544], ["N", 0.1714, 0.865, 0.9598], ["N", 0.0017, 0.6741, 0.911], ["Mg", 0.2295, 0.0601, 0.8405], ["O", 0.6792, 0.6926, 0.7201], ["Zn", 0.8042, 0.967, 0.6315], ["Zn", 0.9232, 0.9555, 0.6833], ["O", 0.6749, 0.3282, 0.6114], ["O", 0.8425, 0.8326, 0.8811], ["O", 0.4759, 0.4783, 0.9601], ["Mg", 0.2318, 0.8713, 0.7425], ["Mg", 0.9806, 0.7912, 0.9418], ["Mg", 0.4465, 0.7655, 0.7686], ["O", 0.2394, 0.3053, 0.7138], ["O", 0.3982, 0.2369, 0.8499], ["O", 0.4152, 0.5684, 0.8586], ["O", 0.8479, 0.3522, 0.6585], ["O", 0.5041, 0.6811, 0.9109], ["Mg", 0.6481, 0.8341, 0.6835], ["O", 0.9074, 0.4383, 0.8636], ["Mg", 0.9902, 0.5145, 0.6798], ["O", 0.687, 0.3384, 0.963], ["Mg", 0.7128, 0.5386, 0.7331], ["Mg", 0.8563, 0.3942, 0.7809], ["O", 0.8356, 0.515, 0.7069], ["O", 0.9925, 0.6784, 0.6595], ["O", 0.6872, 0.1686, 0.8615], ["Mg", 0.9944, 0.5912, 0.7373], ["N", 0.1491, 0.3164, 0.6193], ["N", 0.1955, 0.5424, 0.6696], ["Mg", 0.9255, 0.7197, 0.7864], ["Mg", 0.8411, 0.1866, 0.8921], ["Mg", 0.5268, 0.675, 0.8261], ["N", 0.5176, 0.3987, 0.7467], ["O", 0.1816, 0.345, 0.8406], ["Mg", 0.1683, 0.6937, 0.9441], ["Mg", 0.5063, 0.8453, 0.6261], ["N", 0.9766, 0.3897, 0.7438], ["O", 0.6165, 0.1655, 0.7095], ["Mg", 0.2244, 0.5373, 0.8351], ["O", 0.3326, 0.6885, 0.9606], ["Mg", 0.6798, 0.1779, 0.9429], ["Mg", 0.1696, 0.6805, 0.6329], ["O", 0.6658, 0.227, 0.7625], ["Zn", 0.9992, 0.2058, 0.74], ["Mg", 0.9781, 0.8146, 0.6306]]}, "definitions": "The barrier for holes is the channel's valence edge less the insulator's, and that for electrons is the insulator's conduction edge less the channel's. By our own rule, the glass's valence edge passes over one filled level for every 20 anions, which in oxides usually puts it 0.2 to 0.7 eV under the highest, and with nitrogen can put it further. Its conduction edge passes over up to as many empty levels that are spread over fewer than ten atoms.", "notes_on_the_results": {"known_limit": "Against 12 measured cases on GaN and SiC, ten of this method's conduction edges were within about 0.8 eV, as often high as low. MgO's was about 3 eV too low, and that of an oxide of Al and Ti 1.5 eV too high. So a change in the barrier for electrons between insulators was no better than predicting none. "}, "run_times": ["r²SCAN and HSE06 on the channel's crystal (4 atoms): 11 s on 16 vCPUs (Intel Xeon).", "melt, quench and vibrations of the glass with PET-MAD, 6 runs (143 atoms): 3,394 to 4,141 s each on 4 vCPUs (AMD EPYC).", "r²SCAN relaxation of the glass in the DFT code, 6 runs (143 atoms): 198 to 308 s each on 16 vCPUs (AMD EPYC, Intel Xeon).", "levels of the glass in the DFT code, once with HSE06 and twice with dielectric-dependent PBE0, 6 runs (143 atoms): 400 to 1,102 s each on 16 vCPUs (AMD EPYC, Intel Xeon).", "melt and quench of the insulator on the channel with PET-MAD, 10 runs (327 atoms): 713 to 2,535 s each on 16 vCPUs (AMD EPYC, Intel Xeon).", "r²SCAN relaxation of the stack in the DFT code, 10 runs (417 atoms): 331 to 1,284 s each on 16 vCPUs (AMD EPYC, Intel Xeon)."]}